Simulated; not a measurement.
{"formula": "Zr4CuAu", "space_group": "P4/mmm", "property": "Bader charges", "method": {"name": "r²SCAN, with Bader's analysis of the density", "program": "our DFT code", "known_error": "In our tests on over 100 crystals, our DFT code's and VASP's mean charges of an element differed by 0.01 e in the median, and by about 0.3 e at most, in perchlorates, where our DFT code's match a calculation with all the electrons."}, "notes": ["A Bader charge is not an oxidation state: in a salt it's usually smaller, and in an alloy it also counts how the atoms share the space.", "Our own script averages the atoms' charges, and gives any maximum of the density on a bond between two like atoms of a non-metal or metalloid to those atoms.", "Electrons between the atoms, as in an electride, count as an atom's unless the density has a maximum there.", "The values leave out spin–orbit coupling."], "caution": "Some of these results are doubtful; see the notes after them.", "structure": {"cell": {"a": 3.258, "c": 11.437}, "sites": [["Zr", "2g", 0, 0, 0.3343], ["Zr", "2h", 0.5, 0.5, 0.1477], ["Cu", "1a", 0, 0, 0], ["Au", "1d", 0.5, 0.5, 0.5]], "relaxed_in": "r²SCAN", "starting_structure": "a calculated one from the Open Quantum Materials Database"}, "values": {"mean_charges_e": {"Zr": null, "Cu": -1.28, "Au": -1.49}, "mean_basin_volumes_Å3": {"Zr": 18.4, "Cu": 20.0, "Au": 25.4}, "electrons_outside_the_atoms_per_formula_unit": null}, "ground_state": {"method": "r²SCAN", "program": "our DFT code", "energy_above_hull_meV_per_atom": 17, "magnetic_order": "none"}, "notes_on_the_results": {"notes": ["The density has maxima away from the nuclei, whose 0.51 electrons per formula unit belong to no atom.", "Some are so faint that a small change of the density could remove them. Zr has +0.82 e with them and about +0.69 without, so its charge is not settled.", "The basins leave out 2% of the cell, where the density is under 0.001 electrons per bohr³ or belongs to no atom."]}, "run_times": {"this_property": ["Our DFT code, r²SCAN single point with Bader charges (6 atoms, 726 k-points): 27 s on 4 vCPUs (AMD EPYC)."]}}